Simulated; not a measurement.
{"property": "core-level binding energies and their shifts (XPS)", "surface": "hydroxylated monoclinic HfO₂(-111), with 2.3 terminal OH, 2.3 bridging OH and 2.3 H₂O per nm²", "species": "Hf(NMe2)4 (tetrakis(dimethylamido)hafnium), adsorbed whole. Its Hf is bonded to 1 O of the surface; 1 of its N is bonded to 1 Hf of the surface. Within the slab 1 Hf–O bond opened and 1 Hf–O bond formed.", "structure_from": "r²SCAN+rVV10 in our DFT code relaxed it, after a search with a learned potential. It's the lowest structure found in which the adsorbate stays whole, but the search also met a lower product of a reaction. In that functional it lies at -1.74 eV from the clean slab and the free adsorbate.", "series": ["Core levels after adsorption of compounds of Hf on hydroxylated monoclinic HfO₂(-111), with 2.3 terminal OH, 2.3 bridging OH and 2.3 H₂O per nm², changing the ligands", "Core levels after adsorption of the compounds M(NMe2)4 on hydroxylated monoclinic HfO₂(-111), with 2.3 terminal OH, 2.3 bridging OH and 2.3 H₂O per nm², changing the central atom M", "Core levels after adsorption of Hf(NMe2)4 on monoclinic HfO₂(-111), changing how the surface is ended"], "slab": "The slab was cut from the bulk crystal, with 3 trilayers, of which the lowest is held. Water was partly split on it, at places that were sought with the learned potential PET-MAD and ranked in r²SCAN+rVV10. Its back has the same ending, which is held too. Here its cell has 48 H, 84 O, 37 Hf, 8 C and 4 N in all, on 1.31 nm², which makes 0.76 of the added species per nm².", "definition": "A binding energy is the energy that takes one electron out of that atom's core shell, with the other electrons relaxed and the nuclei held, as in the main line of an X-ray photoelectron spectrum (XPS). It counts from the clean face's vacuum level, with the substrate's own lines held where they are on the clean face, as spectra are aligned in practice. A measured spectrum counts from the sample's Fermi level, and so lies several eV lower, so it's the distances between the lines here, the substrate's included, that compare with one. A shift is this line less the other, so that a positive one is a higher binding energy. Its initial-state part is the change in the depth of the shell's Kohn–Sham level without a hole, and its final-state part is the rest, which is negative where the hole is better screened. Satellites, multiplets and vibrations are left out.", "method": "Plane-wave PAW DFT in VASP 6.6.1, in r²SCAN, HSE06 and PBEsol, all on that one structure, with a cutoff of 450 eV, real-space projectors, Gaussian smearing of 0.05 eV, the Γ point, and the Coulomb kernel cut off across the vacuum. The PAW files are H, O, Hf_sv_GW, C and N_GW. Each energy is the difference of two self-consistent total energies, with and without the hole (ΔSCF). The hole is spherical and has no spin, and the rest of the core is frozen. The runs have no spin. The electron leaves the slab. Our own classical correction turns the thin slab, with a hole in every cell, into a thick solid with one hole. It treats the hole as a charge in a layered dielectric (after Komsa and Pasquarello, Phys. Rev. Lett. 110, 095505, 2013), whose permittivity is the slab's own answer to a field in r²SCAN. With a hole the bands' fillings are held, with few or no empty bands, so VASP's warnings of too few bands and of their order are expected. The energy is minimised until a step gains under 3 meV, or for at most 16 steps (twice, if those still gain over 30), in PBEsol from the ground state's orbitals, and then in each other functional from the last one's. That aims at the state which grows out of the ground state, though where the hole pulls an empty level down, electrons can drift into it. Charges are Bader's, from critic2, and count the hole's own. They're only a rough guide to a shift, since a hole makes its atom's basin swell, and the border between two atoms of one element moves easily. So a species' gain of Bader electrons overstates what the hole draws from the slab, most of all where its atom is bonded to the surface. A bond here is a distance within about 0.4 Å of the sum of two covalent radii.", "scale": "The calculation gives only differences, so each functional is made to match one measured line of each element, which no shift depends on: Hf 4f7/2 at 14.2 eV from the Fermi level in hafnium (as given by the X-Ray Data Booklet), with HSE06 made to match r²SCAN on HfCl4 gas instead; N 1s at 405.52 eV in NH3 gas (as given by Jana and Herbert, 2023); C 1s at 290.84 eV in CH4 gas (as given by Wang and Chong, 2025); O 1s at 539.9 eV in H2O gas (as given by Ozaki et al., 2016). ", "known_errors": "Our lab check was on OH, water and small molecules on oxides, half of them on TiO₂. r²SCAN missed 14 measured shifts between two lines of one element in one sample by 0.30 eV on average, or 11% of their mean size (HSE06 by 0.31 eV and PBEsol by 0.29 eV), and by 1.1 at most, and had the right sign in 14 of the 14 of 0.2 eV or more. It missed 4 distances between lines of unlike elements by 0.34 eV on average, or 0.16% (HSE06 by 0.26 eV and PBEsol by 0.53 eV), and by 0.5 at most. That met our own marks. It had no case like this one, with such a species on this sort of substrate, so these values' errors may be larger. A transition metal's own line in a compound is less sure: r²SCAN missed 6 measured shifts of Ti, Cr, Fe and Co between gases by 0.45 eV on average, or 18% (HSE06 by 0.30 eV). The scale of Hf is set in a metallic crystal, and carries over to other materials less well. On such scales r²SCAN's binding energies of gases were off from measurements by -0.1 to +0.1 eV for Sn, -1.2 to -0.3 eV for Ti, -1.1 to -0.3 eV for Cr, +0.3 to +0.4 eV for Fe and +0.2 to +0.9 eV for Co (at most 0.3%), and no other element was tested. A distance between such a line and another element's has that error too, and shifts between like compounds should be surer. On the molecules by which we chose the PAW files, r²SCAN's shifts differed on average from those of all-electron PySCF, whose whole core relaxes, by 0.04 eV for Hf (2%; 3 molecules; 0.25 eV in the final-state part alone), 0.04 eV for N (1%; 8 molecules; 0.02 eV in the final-state part alone), 0.05 eV for C (1%; 10 molecules; 0.03 eV in the final-state part alone) and 0.03 eV for O (2%; 8 molecules; 0.05 eV in the final-state part alone). In tests on a few insulators and semiconductors, a line moved by 0.03 eV on average and 0.16 at most with the holes twice as far apart, at the same coverage (21 holes, in PBEsol); by 0.03 eV on average and 0.10 at most with a thicker slab (9 holes, in PBEsol); by 0.01 eV on average and 0.08 at most with a finer k-mesh (15 holes, in PBEsol); by 0.03 eV on average and 0.13 at most with a cutoff of 600 eV and exact projectors (9 holes, in r²SCAN). Between our thin slabs of one compound, the distance of the substrate's own lines from each other varies by up to about 0.4 eV (0.7 in SrTiO₃). No shift of a surface species from a free molecule was checked against measurements, and such a one also has the error of the face's vacuum level. The lines are for this coverage, and include the field of the species in the other cells. In three PBEsol tests outside metals, a quarter of the coverage moved a line by 0.14 to 0.37 eV, or 14 to 27% of the species' change to the vacuum level. A line also depends on its structure: bonds 0.02 Å shorter moved one molecule's Hf 4f by 0.22 eV.", "not_calculated": "The lines of 1 further sort of atom in or beside the species.", "substrate": {"about": "Its own lines are of a hole on one atom near the clean slab's middle, which is only 5 Å under its outermost atoms, moved by their initial-state shifts to the mean of that element's atoms there.", "binding_energy_eV": {"Hf 4f7/2": {"r²SCAN": 20.85, "HSE06": 20.83, "PBEsol": 20.5}, "O 1s": {"r²SCAN": 534.74, "HSE06": 534.72, "PBEsol": 534.89}}, "standard_deviation_of_those_atoms'_levels_in_r²SCAN_eV": {"Hf": 0.04, "O": 0.27}, "electronic_permittivity_in_the_slab's_middle_in_r²SCAN": 4.5, "change_of_the_vacuum_level_from_the_clean_face's_in_r²SCAN_eV": -0.24}, "lines": [{"line": "Hf 4f7/2", "atom": "Hf1", "which_is": "Hf in Hf(NMe2)4, bonded to 4 N, and to O of the surface", "atoms_like_it_with_itself": 1, "bond_lengths_ang": {"N": [2.04, 2.07, 2.07, 2.23], "surface O": [2.34]}, "height_over_the_clean_face's_outermost_heavy_atom_ang": 1.5, "binding_energy_eV": {"r²SCAN": 20.2, "HSE06": 20.22, "PBEsol": 19.88}, "shifts": [{"from": "the substrate's own line", "eV": {"r²SCAN": -0.65, "HSE06": -0.6, "PBEsol": -0.62}, "initial-state_part_in_r²SCAN_eV": -0.62, "final-state_part_in_r²SCAN_eV": -0.03}, {"from": "free Hf(NMe2)4's Hf bonded to 4 N", "eV": {"r²SCAN": 0.01, "HSE06": 0.04, "PBEsol": -0.04}, "initial-state_part_in_r²SCAN_eV": 0.95, "final-state_part_in_r²SCAN_eV": -0.94}], "in_r²SCAN": {"bader_charge_without_and_with_the_hole_e": [2.39, 2.38], "species'_gain_of_bader_electrons_with_the_hole": 0.16, "correction_for_the_hole's_images_already_included_eV": 3.0}}, {"line": "N 1s", "atom": "N2", "which_is": "N in Hf(NMe2)4, bonded to 2 C and Hf, and to Hf of the surface", "atoms_like_it_with_itself": 1, "bond_lengths_ang": {"C": [1.48, 1.48], "Hf": [2.23], "surface Hf": [2.4]}, "height_over_the_clean_face's_outermost_heavy_atom_ang": 0.5, "binding_energy_eV": {"r²SCAN": 402.94, "HSE06": 403.04, "PBEsol": 403.07}, "shifts": [{"from": "free Hf(NMe2)4's N bonded to 2 C and Hf", "eV": {"r²SCAN": -0.02, "HSE06": 0.04, "PBEsol": -0.06}, "initial-state_part_in_r²SCAN_eV": 1.09, "final-state_part_in_r²SCAN_eV": -1.11}], "in_r²SCAN": {"bader_charge_without_and_with_the_hole_e": [-1.29, -1.21], "species'_gain_of_bader_electrons_with_the_hole": 0.18, "correction_for_the_hole's_images_already_included_eV": 2.84}}, {"line": "C 1s", "atom": "C3", "which_is": "C in Hf(NMe2)4, bonded to 3 H and N", "atoms_like_it_with_itself": 8, "bond_lengths_ang": {"H": [1.1, 1.1, 1.1], "N": [1.46]}, "height_over_the_clean_face's_outermost_heavy_atom_ang": 1.4, "binding_energy_eV": {"r²SCAN": 290.06, "HSE06": 290.09, "PBEsol": 290.0}, "shifts": [{"from": "free Hf(NMe2)4's C bonded to 3 H and N (the mean of 8 such atoms, at 290.92 eV in r²SCAN, which lie from 290.85 to 290.98)", "eV": {"r²SCAN": -0.85, "HSE06": -0.85, "PBEsol": -0.89}, "initial-state_part_in_r²SCAN_eV": 0.24, "final-state_part_in_r²SCAN_eV": -1.09}], "in_r²SCAN": {"bader_charge_without_and_with_the_hole_e": [0.32, -0.77], "species'_gain_of_bader_electrons_with_the_hole": 0.09, "range_of_the_like_atoms'_initial-state_shifts_from_this_one_eV": [-0.21, 0.32], "correction_for_the_hole's_images_already_included_eV": 2.92}}, {"line": "N 1s", "atom": "N4", "which_is": "N in Hf(NMe2)4, bonded to 2 C and Hf", "atoms_like_it_with_itself": 2, "bond_lengths_ang": {"C": [1.45, 1.45], "Hf": [2.07]}, "height_over_the_clean_face's_outermost_heavy_atom_ang": 3.3, "binding_energy_eV": {"r²SCAN": 402.16, "HSE06": 402.21, "PBEsol": 402.35}, "shifts": [{"from": "free Hf(NMe2)4's N bonded to 2 C and Hf", "eV": {"r²SCAN": -0.8, "HSE06": -0.79, "PBEsol": -0.78}, "initial-state_part_in_r²SCAN_eV": 0.09, "final-state_part_in_r²SCAN_eV": -0.89}], "in_r²SCAN": {"bader_charge_without_and_with_the_hole_e": [-1.28, -1.2], "species'_gain_of_bader_electrons_with_the_hole": 0.13, "correction_for_the_hole's_images_already_included_eV": 3.15}}, {"line": "N 1s", "atom": "N5", "which_is": "N in Hf(NMe2)4, bonded to 2 C and Hf", "atoms_like_it_with_itself": 1, "bond_lengths_ang": {"C": [1.44, 1.46], "Hf": [2.04]}, "height_over_the_clean_face's_outermost_heavy_atom_ang": 1.2, "binding_energy_eV": {"r²SCAN": 402.39, "HSE06": 402.42, "PBEsol": 402.53}, "shifts": [{"from": "free Hf(NMe2)4's N bonded to 2 C and Hf", "eV": {"r²SCAN": -0.57, "HSE06": -0.58, "PBEsol": -0.6}, "initial-state_part_in_r²SCAN_eV": 0.47, "final-state_part_in_r²SCAN_eV": -1.04}], "in_r²SCAN": {"bader_charge_without_and_with_the_hole_e": [-1.3, -1.2], "species'_gain_of_bader_electrons_with_the_hole": 0.11, "correction_for_the_hole's_images_already_included_eV": 2.92}}, {"line": "Hf 4f7/2", "atom": "Hf6", "which_is": "surface Hf bonded to 6 O, and to N of the species", "atoms_like_it_with_itself": 1, "bond_lengths_ang": {"O": [2.06, 2.1, 2.16, 2.18, 2.19, 2.22], "species N": [2.4]}, "height_over_the_clean_face's_outermost_heavy_atom_ang": -1.9, "binding_energy_eV": {"r²SCAN": 20.92, "HSE06": 20.93, "PBEsol": 20.54}, "shifts": [{"from": "the substrate's own line", "eV": {"r²SCAN": 0.06, "HSE06": 0.11, "PBEsol": 0.04}, "initial-state_part_in_r²SCAN_eV": 0.09, "final-state_part_in_r²SCAN_eV": -0.03}], "in_r²SCAN": {"bader_charge_without_and_with_the_hole_e": [2.65, 2.76], "correction_for_the_hole's_images_already_included_eV": 2.62}}, {"line": "O 1s", "atom": "O7", "which_is": "surface O bonded to H and Hf, and to Hf of the species", "atoms_like_it_with_itself": 1, "bond_lengths_ang": {"H": [0.97], "Hf": [2.17], "species Hf": [2.34]}, "hydrogen_bonds": ["accepted from O, 1.72 Å from the H"], "height_over_the_clean_face's_outermost_heavy_atom_ang": -0.3, "binding_energy_eV": {"r²SCAN": 536.07, "HSE06": 536.06, "PBEsol": 536.08}, "shifts": [{"from": "the substrate's own line", "eV": {"r²SCAN": 1.34, "HSE06": 1.34, "PBEsol": 1.19}, "initial-state_part_in_r²SCAN_eV": 0.6, "final-state_part_in_r²SCAN_eV": 0.74}], "in_r²SCAN": {"bader_charge_without_and_with_the_hole_e": [-1.33, -0.87], "correction_for_the_hole's_images_already_included_eV": 2.75}}, {"line": "Hf 4f7/2", "atom": "Hf8", "which_is": "surface Hf bonded to 6 O", "atoms_like_it_with_itself": 1, "bond_lengths_ang": {"O": [1.98, 2.08, 2.11, 2.13, 2.14, 2.26]}, "height_over_the_clean_face's_outermost_heavy_atom_ang": -2.3, "binding_energy_eV": {"r²SCAN": 20.91, "HSE06": 20.92, "PBEsol": 20.56}, "shifts": [{"from": "the substrate's own line", "eV": {"r²SCAN": 0.05, "HSE06": 0.1, "PBEsol": 0.05}, "initial-state_part_in_r²SCAN_eV": 0.04, "final-state_part_in_r²SCAN_eV": 0.01}], "in_r²SCAN": {"bader_charge_without_and_with_the_hole_e": [2.62, 2.74], "correction_for_the_hole's_images_already_included_eV": 2.57}}, {"line": "Hf 4f7/2", "atom": "Hf9", "which_is": "surface Hf bonded to 7 O", "atoms_like_it_with_itself": 1, "bond_lengths_ang": {"O": "2.04 to 2.31"}, "height_over_the_clean_face's_outermost_heavy_atom_ang": -2.0, "binding_energy_eV": {"r²SCAN": 21.08, "HSE06": 21.1, "PBEsol": 20.71}, "shifts": [{"from": "the substrate's own line", "eV": {"r²SCAN": 0.23, "HSE06": 0.27, "PBEsol": 0.21}, "initial-state_part_in_r²SCAN_eV": 0.12, "final-state_part_in_r²SCAN_eV": 0.11}], "in_r²SCAN": {"bader_charge_without_and_with_the_hole_e": [2.67, 2.82], "correction_for_the_hole's_images_already_included_eV": 2.57}}], "agreement_of_the_functionals": {"shifts_whose_sign_they_agree_on": 6, "shifts_whose_sign_they_disagree_on": 0, "other_shifts_within_0.1_eV_of_zero_in_one_or_more": 4, "their_mean_span": "0.06 eV, or 14% of the shifts' mean size"}, "clean_face's_top_atoms'_binding_energies_in_r²SCAN_eV": ["O bonded to 2 H and Hf, 0.0 Å deep: 537.98", "Hf bonded to 6 O, 2.1 Å deep: 21.13", "O bonded to H and Hf, 0.3 Å deep: 535.97", "O bonded to H and 2 Hf, 1.0 Å deep: 536.33", "Hf bonded to 7 O, 2.6 Å deep: 21.05", "O bonded to 3 Hf, 1.7 Å deep: 534.41", "O bonded to 4 Hf, 3.0 Å deep: 535.10", "O bonded to 3 Hf, 2.3 Å deep: 534.28"], "structure": {"about": "In Å, with z along the outward normal. The atoms with lines are numbered, and the rest of the species and the slab's nearest atoms follow.", "cell_ang": [[11.87, 0.0, 0.0], [-4.945, 11.033, 0.0], [0.0, 0.0, 27.0]], "atoms": ["Hf1 0.00 0.00 0.00", "N2 -1.61 -1.19 -0.96", "C3 1.15 2.67 -0.08", "N4 -0.92 -0.08 1.85", "N5 -0.14 2.02 -0.26", "Hf6 -1.45 -1.39 -3.35", "O7 1.51 0.02 -1.78", "Hf8 -1.27 2.02 -3.76", "Hf9 -0.78 5.96 -3.46", "C -1.21 2.97 -0.16", "H 1.36 3.37 -0.91", "H 1.19 3.24 0.86", "H 1.97 1.94 -0.05", "H -1.12 3.74 -0.93", "H -1.24 3.47 0.82", "H -2.18 2.49 -0.31", "C 2.34 -0.33 1.98", "N 1.67 -0.89 0.82", "C 2.20 -2.20 0.50", "H 3.41 -0.14 1.78", "H 1.88 0.62 2.26", "H 2.28 -0.99 2.85", "H 1.77 -2.59 -0.43", "H 1.98 -2.94 1.30", "H 3.29 -2.18 0.37", "C -1.89 0.85 2.40", "C -0.67 -1.11 2.85", "H -2.17 1.61 1.67", "H -1.49 1.37 3.28", "H -2.81 0.34 2.72", "H 0.05 -1.84 2.48", "H -0.28 -0.68 3.78", "H -1.60 -1.65 3.11", "C -2.91 -0.63 -0.54", "C -1.48 -2.50 -0.28", "H -2.96 0.44 -0.75", "H -3.75 -1.08 -1.09", "H -3.07 -0.79 0.53", "H -0.48 -2.91 -0.43", "H -1.67 -2.40 0.79", "H -2.20 -3.22 -0.69", "H 2.36 -0.11 -1.34", "H 0.92 -1.54 -2.19", "H -4.06 -3.32 -1.23", "H -0.93 -4.62 -1.29", "O -1.22 1.75 -5.72", "O 0.23 5.00 -4.96", "O 0.49 7.53 -3.78", "O -0.17 0.18 -3.70", "O -2.53 0.53 -3.03", "O -0.44 -2.29 -4.96", "O 0.76 2.55 -3.57", "O -2.52 5.98 -4.68", "O -1.73 4.01 -3.20", "O -3.18 -1.34 -4.63", "Hf 1.82 0.71 -3.82", "O -2.42 -3.33 -3.14", "O 1.00 5.14 -2.47", "O 0.37 -2.29 -2.51", "O -1.89 7.82 -3.05", "H -3.30 4.17 -1.27", "H -1.30 7.20 -1.13", "O -3.35 2.45 -4.52", "O -1.12 6.25 -1.19", "H -0.35 6.04 -0.66"]}, "run_times": ["the ground state of a slab in VASP, in PBEsol and then r²SCAN and then HSE06, with its answer to a field (181 atoms): 4,759 s on 16 vCPUs (AMD EPYC).", "a core hole of a slab in VASP, in PBEsol and then r²SCAN and then HSE06, 9 runs (181 atoms): 2,606 to 3,726 s each on 16 vCPUs (AMD EPYC, Intel Xeon)."]}